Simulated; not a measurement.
{"formula": "Sr2Sb2O7", "space_group": "Imma", "property": "lattice thermal conductivity", "of": {"temperature_K": 600}, "method": {"name": "the phonons' Boltzmann equation with three-phonon, four-phonon and isotope scattering, and wave-like tunnelling between branches, on forces from r²SCAN", "program": "The DFT code, phono3py 4.13 and FourPhonon 1.3, with our own scripts for the force constants", "known_error": "In our test of r²SCAN near 300 K on 7 crystals with such strongly damped phonons, it was typically a factor of 1.4 from the measured value, and mostly too low."}, "notes": ["The crystal is taken as perfectly ordered, and any mixing of its elements on one kind of site, as in a solid solution, would usually lower the conductivity, and greatly if their masses differ widely.", "The conductivity is a mean over directions, for the perfect lattice as it is at 0 K, whether or not that survives to this temperature.", "The force constants were fitted to the forces in 64 randomly displaced supercells, with Born charges found by perturbation theory with r²SCAN.", "The strongest bonds set the cubic forces' share, which says little of a loosely held atom.", "The carriers' medians are weighted by the heat that each mode carries, and that of the free path needn't be the product of the other two. These medians follow whichever modes still carry the heat, so more scattering can raise them.", "Branches are counted from the lowest at each wavevector.", "The phonons' mesh has 250 wavevectors, and a listed mode's share of the heat is that of all its equivalent wavevectors together. The modes nearest Γ also stand for the longer waves that the mesh misses, so their shares, and those of the lowest frequencies, depend on the mesh. The four-phonon rates are sampled at random, so the lifetime and share of a mode that is scattered mostly that way can be far off.", "Tunnelling between branches is in the conductivity, and is left out of the shares of the heat and of the medians.", "The grains' walls are taken to scatter every phonon. The values by axis within one grain have the bulk crystal's tunnelling.", "An element's sites are numbered in the order in which the structure lists them.", "Wavevectors q are in the reciprocal axes of the conventional cell.", "The values leave out spin–orbit coupling.", "The remaining notes are on the crystal's structure and ground state.", "The gap in r²SCAN is typically 20 to 30% too narrow, by our tests."], "caution": "Some of these results are doubtful; see the notes after them.", "structure": {"cell": {"a": 7.483, "b": 10.4, "c": 7.713}, "sites": [["Sr", "4a", 0, 0, 0], ["Sr", "4c", 0.25, 0.25, 0.25], ["Sb", "4b", 0, 0, 0.5], ["Sb", "4d", 0.25, 0.25, 0.75], ["O", "4e", 0, 0.25, 0.8467], ["O", "8h", 0, 0.0913, 0.2819], ["O", "16j", 0.203, 0.1188, 0.5695]], "relaxed_in": "r²SCAN", "starting_structure": "a calculated one from the Materials Project"}, "values": {"conductivity_W_per_m_K": 2.2, "conductivity_by_axis_W_per_m_K": {"a": 2.2, "b": 2.3, "c": 2.1}, "isotopically_pure_conductivity_W_per_m_K": 2.2, "conductivity_in_100_nm_grains_W_per_m_K": 1.9, "conductivity_by_axis_within_one_100_nm_grain_W_per_m_K": {"a": 1.9, "b": 2.0, "c": 1.7}, "frequency_below_which_heat_is_carried_in_100_nm_grains_cm-1": {"50%": 85, "90%": 384}, "percent_of_heat_by_the_lowest_three_branches_in_100_nm_grains": 46, "lattice_thermal_diffusivity_mm2_per_s": 0.77, "isochoric_heat_capacity_MJ_per_m3_K": 2.82, "heat_carriers": {"median_free_path_nm": 11, "median_speed_km_per_s": 3.2, "median_lifetime_ps": 3.5, "percent_of_heat_capacity_that_carries_half_the_heat": 0.42}, "frequency_below_which_heat_is_carried_cm-1": {"50%": 61, "90%": 332}, "percent_of_heat_by_frequency_cm-1": {"0 to 50": 41, "50 to 100": 25, "100 to 150": 12, "150 to 200": 6, "200 to 250": 3, "250 to 300": 2, "300 to 350": 3, "350 to 400": 2, "400 to 450": 2, "450 to 500": 1, "over 500": 5}, "percent_of_heat_by_branch": {"1": 22, "2": 25, "3": 10, "4": 3, "5": 4, "6": 3, "7 to 66": 33}, "modes_that_carry_the_most_heat": [{"branch": 1, "at": "q = (0, 0, 1/5)", "equivalent_wavevectors": 2, "frequency_cm-1": 30, "speed_km_per_s": 3.4, "lifetime_ps": 35, "percent_of_heat": 5.9}, {"branch": 2, "at": "q = (0, 1/5, 0)", "equivalent_wavevectors": 2, "frequency_cm-1": 27, "speed_km_per_s": 4.2, "lifetime_ps": 29, "percent_of_heat": 5.0}, {"branch": 2, "at": "q = (1/5, 1/5, 0)", "equivalent_wavevectors": 4, "frequency_cm-1": 40, "speed_km_per_s": 3.4, "lifetime_ps": 16, "percent_of_heat": 4.6}, {"branch": 2, "at": "q = (0, 1/5, 1/5)", "equivalent_wavevectors": 4, "frequency_cm-1": 40, "speed_km_per_s": 3.5, "lifetime_ps": 16, "percent_of_heat": 4.6}, {"branch": 3, "at": "q = (1/5, 0, 0)", "equivalent_wavevectors": 2, "frequency_cm-1": 61, "speed_km_per_s": 6.2, "lifetime_ps": 6.9, "percent_of_heat": 4.1}, {"branch": 1, "at": "q = (1/5, 0, 0)", "equivalent_wavevectors": 2, "frequency_cm-1": 30, "speed_km_per_s": 3.2, "lifetime_ps": 21, "percent_of_heat": 3.3}, {"branch": 2, "at": "q = (1/5, 0, 0)", "equivalent_wavevectors": 2, "frequency_cm-1": 37, "speed_km_per_s": 3.9, "lifetime_ps": 11, "percent_of_heat": 2.6}, {"branch": 1, "at": "q = (0, 1/5, 1/5)", "equivalent_wavevectors": 4, "frequency_cm-1": 38, "speed_km_per_s": 3.2, "lifetime_ps": 10, "percent_of_heat": 2.5}], "heat_capacity_weighted_anharmonic_linewidth_percent_of_frequency": 5.2, "cubic_forces_at_classical_thermal_displacements_percent_of_harmonic": 20, "four_phonon_percent_of_heat_carrying_phonons_scattering": 22, "tunnelling_percent_of_conductivity": 32}, "ground_state": {"method": "r²SCAN", "program": "dft", "energy_above_hull_meV_per_atom": 0, "magnetic_order": "none"}, "notes_on_the_results": {"notes": ["The conductivity would be 35% higher without four-phonon scattering, and unchanged in the relaxation-time approximation.", "Our own correction for the longest sound waves, which phono3py's mesh samples poorly, gives 13% of the conductivity.", "Tunnelling isn't calculated again for the mean values without four-phonon scattering, with one isotope of each element and in grains, but is held at 0.70 W/(m K).", "By the fitted force constants, the lowest optical mode at Γ is 61 cm⁻¹, with 89% of its kinetic energy on Sr (55% on Sr2 and 35% on Sr1); and the lowest mode of the waves that double the cell, at q = (1/2, 0, 1/2), is 66 cm⁻¹, with 98% of its kinetic energy on Sr (72% on Sr2 and 26% on Sr1).", "At 600 K its phonons are strongly damped. Heat then also shifts their frequencies, which is left out, and can change the value by a third or more.", "A separate calculation of its harmonic spectrum, by frozen waves, found no imaginary mode at its own wavevectors."]}, "run_times": {"this_property": ["Drawing of randomly displaced supercells: 2 s on 4 vCPUs (Intel Xeon).", "r²SCAN single point, 46 runs: from 10 s (110 atoms, 2 k-points) to 39 s (110 atoms, 9 k-points) on 16 vCPUs (AMD EPYC), summing to 11 min.", "r²SCAN single point, 22 runs: from 19 s to 30 s (both of those: 66 atoms, 4 k-points) on 4 vCPUs (AMD EPYC), summing to 9.0 min.", "r²SCAN DFPT permittivity and Born charges with their ground state (22 atoms, 4×4×4 k-mesh, further k-points of its own for the field's response): 35 s on 16 vCPUs (AMD EPYC).", "phono3py and FourPhonon, phonon Boltzmann transport with three-phonon scattering and randomly sampled four-phonon processes, after a fit of force constants to given forces (22 atoms, 250 three-phonon q-points): 4.5 min on 16 vCPUs (AMD EPYC).", "Together these used 5.0 vCPU-hours."]}}